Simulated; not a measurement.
{"series": "A radical takes an atom from the surface (the surface: diamond(111), with one H on each top C atom; the site: 1; the bond: to H; the atom's end groups: H; the atom's bonds to the solid: 3)", "what_changes": "the etchant", "about": "These values are gathered from the members' own records, and the series may have further members that aren't given here. A pair of members is compared in the methods that have both. The methods disagree on it if two put it in opposite orders, each by more than any stated margin, and it's otherwise too close to tell if one is within that margin. Signs are counted likewise. A percentage is null where the mean size is within the margin. Agreement between methods doesn't show that they're right.", "quantities": [{"quantity": "the barrier from the lowest earlier minimum on the surface to the saddle, in eV", "methods_and_checks": ["Plane-wave PAW DFT on slabs in VASP 6.6.1, with no zero-point terms. A learned potential proposed the structures, r²SCAN+rVV10 converged them, and any other method is a single point on those. For five abstractions of H from silanes and germane by H or Br atoms in the gas, whose measured activation energies are 0.03 to 0.22 eV, r²SCAN+rVV10 and HSE06-D3(BJ) gave no barrier, and CCSD(T) on r²SCAN+rVV10's paths was 67% too low, so all missed our mark. These checks, and any counts of repeated searches, are from calculations in our DFT code, another code. The quickest 26 of 28 steps that were searched afresh in both codes had the same sort of outcome, though in one a search found only a part of the path. Their r²SCAN+rVV10 barriers and other energies differed by a mean 0.018 eV (under 2%), and by at most 0.05 eV but for two reaction energies (0.13 and 0.28 eV), whose searches probably found different products. The other 2 weren't compared. RPBE has no dispersion term, so can put a state that dispersion binds, as it does a large adsorbed molecule, far too high. The methods' agreement is therefore also counted without it. A value “on a cluster” is a hybrid's on the slab, corrected to the named method on a cluster that is cut from it, and so isn't independent of that hybrid's."], "members": [{"member": "CF₃", "note": "Its own record lists a doubt.", "r²SCAN+rVV10": 0.18, "CCSD(T) on a cluster": 0.43, "HSE06-D3(BJ)": 0.28, "rev-vdW-DF2": 0.12, "RPBE": 0.34, "ωB97M-V on a cluster": 0.38}, {"member": "CH₃", "note": "Its own record lists a doubt.", "r²SCAN+rVV10": 0.35, "CCSD(T) on a cluster": 0.57, "HSE06-D3(BJ)": 0.38, "rev-vdW-DF2": 0.23, "RPBE": 0.46, "ωB97M-V on a cluster": 0.54}, {"member": "NF₂", "note": "Its own record lists a doubt. One of its states has no gap, and so no true spin state.", "r²SCAN+rVV10": 0.88, "CCSD(T) on a cluster": 1.19, "HSE06-D3(BJ)": 1.02, "rev-vdW-DF2": 0.82, "RPBE": 1.09, "ωB97M-V on a cluster": 1.15}], "agreement": {"margin": 0.03, "all methods but CCSD(T) on a cluster and RPBE and ωB97M-V on a cluster": {"on_each_member's_sign": {"agree": 3, "disagree": 0}, "on_each_pair's_order": {"agree": 3, "disagree": 0}}, "all methods": {"on_each_member's_sign": {"agree": 3, "disagree": 0}, "on_each_pair's_order": {"agree": 3, "disagree": 0}}, "HSE06-D3(BJ) against r²SCAN+rVV10": {"on_each_member's_sign": {"agree": 3, "disagree": 0}, "on_each_pair's_order": {"agree": 3, "disagree": 0}, "mean_difference": 0.09, "mean_absolute_difference_as_percent_of_the_mean_size": 19.1, "mean_absolute_difference_in_changes_between_members_as_percent_of_their_mean_size": 15.7}, "rev-vdW-DF2 against r²SCAN+rVV10": {"on_each_member's_sign": {"agree": 3, "disagree": 0}, "on_each_pair's_order": {"agree": 3, "disagree": 0}, "mean_difference": -0.08, "mean_absolute_difference_as_percent_of_the_mean_size": 17.0, "mean_absolute_difference_in_changes_between_members_as_percent_of_their_mean_size": 8.6}, "CCSD(T) on a cluster against r²SCAN+rVV10": {"on_each_member's_sign": {"agree": 3, "disagree": 0}, "on_each_pair's_order": {"agree": 3, "disagree": 0}, "mean_difference": 0.26, "mean_absolute_difference_as_percent_of_the_mean_size": 55.3, "mean_absolute_difference_in_changes_between_members_as_percent_of_their_mean_size": 12.9}, "RPBE against r²SCAN+rVV10": {"on_each_member's_sign": {"agree": 3, "disagree": 0}, "on_each_pair's_order": {"agree": 3, "disagree": 0}, "mean_difference": 0.16, "mean_absolute_difference_as_percent_of_the_mean_size": 34.0, "mean_absolute_difference_in_changes_between_members_as_percent_of_their_mean_size": 14.3}, "ωB97M-V on a cluster against r²SCAN+rVV10": {"on_each_member's_sign": {"agree": 3, "disagree": 0}, "on_each_pair's_order": {"agree": 3, "disagree": 0}, "mean_difference": 0.22, "mean_absolute_difference_as_percent_of_the_mean_size": 46.8, "mean_absolute_difference_in_changes_between_members_as_percent_of_their_mean_size": 11.4}}}, {"quantity": "the largest rise on the whole way from the reactants to the products, any desorption included, in eV", "methods_and_checks": ["Plane-wave PAW DFT on slabs in VASP 6.6.1, with no zero-point terms. A learned potential proposed the structures, r²SCAN+rVV10 converged them, and any other method is a single point on those. For five abstractions of H from silanes and germane by H or Br atoms in the gas, whose measured activation energies are 0.03 to 0.22 eV, r²SCAN+rVV10 and HSE06-D3(BJ) gave no barrier, and CCSD(T) on r²SCAN+rVV10's paths was 67% too low, so all missed our mark. These checks, and any counts of repeated searches, are from calculations in our DFT code, another code. The quickest 26 of 28 steps that were searched afresh in both codes had the same sort of outcome, though in one a search found only a part of the path. Their r²SCAN+rVV10 barriers and other energies differed by a mean 0.018 eV (under 2%), and by at most 0.05 eV but for two reaction energies (0.13 and 0.28 eV), whose searches probably found different products. The other 2 weren't compared. RPBE has no dispersion term, so can put a state that dispersion binds, as it does a large adsorbed molecule, far too high. The methods' agreement is therefore also counted without it. A value “on a cluster” is a hybrid's on the slab, corrected to the named method on a cluster that is cut from it, and so isn't independent of that hybrid's."], "members": [{"member": "CF₃", "note": "Its own record lists a doubt.", "r²SCAN+rVV10": 0.3, "CCSD(T) on a cluster": 0.43, "HSE06-D3(BJ)": 0.28, "rev-vdW-DF2": 0.28, "RPBE": 0.4, "ωB97M-V on a cluster": 0.38}, {"member": "CH₃", "note": "Its own record lists a doubt.", "r²SCAN+rVV10": 0.35, "CCSD(T) on a cluster": 0.57, "HSE06-D3(BJ)": 0.38, "rev-vdW-DF2": 0.23, "RPBE": 0.46, "ωB97M-V on a cluster": 0.54}, {"member": "NF₂", "note": "Its own record lists a doubt. One of its states has no gap, and so no true spin state.", "r²SCAN+rVV10": 1.29, "CCSD(T) on a cluster": 1.27, "HSE06-D3(BJ)": 1.24, "rev-vdW-DF2": 1.28, "RPBE": 1.1, "ωB97M-V on a cluster": 1.26}], "agreement": {"margin": 0.03, "all methods but CCSD(T) on a cluster and RPBE and ωB97M-V on a cluster": {"on_each_member's_sign": {"agree": 3, "disagree": 0}, "on_each_pair's_order": {"agree": 2, "disagree": 1}}, "all methods": {"on_each_member's_sign": {"agree": 3, "disagree": 0}, "on_each_pair's_order": {"agree": 2, "disagree": 1}}, "HSE06-D3(BJ) against r²SCAN+rVV10": {"on_each_member's_sign": {"agree": 3, "disagree": 0}, "on_each_pair's_order": {"agree": 3, "disagree": 0}, "mean_difference": -0.0133, "mean_absolute_difference_as_percent_of_the_mean_size": 5.2, "mean_absolute_difference_in_changes_between_members_as_percent_of_their_mean_size": 8.1}, "rev-vdW-DF2 against r²SCAN+rVV10": {"on_each_member's_sign": {"agree": 3, "disagree": 0}, "on_each_pair's_order": {"agree": 2, "disagree": 1}, "mean_difference": -0.05, "mean_absolute_difference_as_percent_of_the_mean_size": 7.7, "mean_absolute_difference_in_changes_between_members_as_percent_of_their_mean_size": 11.1}, "CCSD(T) on a cluster against r²SCAN+rVV10": {"on_each_member's_sign": {"agree": 3, "disagree": 0}, "on_each_pair's_order": {"agree": 3, "disagree": 0}, "mean_difference": 0.11, "mean_absolute_difference_as_percent_of_the_mean_size": 19.1, "mean_absolute_difference_in_changes_between_members_as_percent_of_their_mean_size": 24.2}, "RPBE against r²SCAN+rVV10": {"on_each_member's_sign": {"agree": 3, "disagree": 0}, "on_each_pair's_order": {"agree": 3, "disagree": 0}, "mean_difference": 0.00667, "mean_absolute_difference_as_percent_of_the_mean_size": 20.6, "mean_absolute_difference_in_changes_between_members_as_percent_of_their_mean_size": 30.3}, "ωB97M-V on a cluster against r²SCAN+rVV10": {"on_each_member's_sign": {"agree": 3, "disagree": 0}, "on_each_pair's_order": {"agree": 3, "disagree": 0}, "mean_difference": 0.08, "mean_absolute_difference_as_percent_of_the_mean_size": 15.5, "mean_absolute_difference_in_changes_between_members_as_percent_of_their_mean_size": 22.2}}}, {"quantity": "the saddle's energy from the gas, in eV", "methods_and_checks": ["Plane-wave PAW DFT on slabs in VASP 6.6.1, with no zero-point terms. A learned potential proposed the structures, r²SCAN+rVV10 converged them, and any other method is a single point on those. For five abstractions of H from silanes and germane by H or Br atoms in the gas, whose measured activation energies are 0.03 to 0.22 eV, r²SCAN+rVV10 and HSE06-D3(BJ) gave no barrier, and CCSD(T) on r²SCAN+rVV10's paths was 67% too low, so all missed our mark. These checks, and any counts of repeated searches, are from calculations in our DFT code, another code. The quickest 26 of 28 steps that were searched afresh in both codes had the same sort of outcome, though in one a search found only a part of the path. Their r²SCAN+rVV10 barriers and other energies differed by a mean 0.018 eV (under 2%), and by at most 0.05 eV but for two reaction energies (0.13 and 0.28 eV), whose searches probably found different products. The other 2 weren't compared. RPBE has no dispersion term, so can put a state that dispersion binds, as it does a large adsorbed molecule, far too high. The methods' agreement is therefore also counted without it. A value “on a cluster” is a hybrid's on the slab, corrected to the named method on a cluster that is cut from it, and so isn't independent of that hybrid's."], "members": [{"member": "CF₃", "note": "Its own record lists a doubt.", "r²SCAN+rVV10": -0.02, "CCSD(T) on a cluster": 0.29, "HSE06-D3(BJ)": 0.13, "rev-vdW-DF2": -0.07, "RPBE": 0.4, "ωB97M-V on a cluster": 0.23}, {"member": "CH₃", "note": "Its own record lists a doubt.", "r²SCAN+rVV10": 0.23, "CCSD(T) on a cluster": 0.47, "HSE06-D3(BJ)": 0.26, "rev-vdW-DF2": 0.1, "RPBE": 0.48, "ωB97M-V on a cluster": 0.43}, {"member": "NF₂", "note": "Its own record lists a doubt. One of its states has no gap, and so no true spin state.", "r²SCAN+rVV10": 0.73, "CCSD(T) on a cluster": 1.09, "HSE06-D3(BJ)": 0.92, "rev-vdW-DF2": 0.67, "RPBE": 1.1, "ωB97M-V on a cluster": 1.04}], "agreement": {"margin": 0.03, "all methods but CCSD(T) on a cluster and RPBE and ωB97M-V on a cluster": {"on_each_member's_sign": {"agree": 2, "disagree": 1}, "on_each_pair's_order": {"agree": 3, "disagree": 0}}, "all methods": {"on_each_member's_sign": {"agree": 2, "disagree": 1}, "on_each_pair's_order": {"agree": 3, "disagree": 0}}, "HSE06-D3(BJ) against r²SCAN+rVV10": {"on_each_member's_sign": {"agree": 2, "disagree": 0, "too_close_to_tell": 1}, "on_each_pair's_order": {"agree": 3, "disagree": 0}, "mean_difference": 0.123, "mean_absolute_difference_as_percent_of_the_mean_size": 37.8, "mean_absolute_difference_in_changes_between_members_as_percent_of_their_mean_size": 21.3}, "rev-vdW-DF2 against r²SCAN+rVV10": {"on_each_member's_sign": {"agree": 2, "disagree": 0, "too_close_to_tell": 1}, "on_each_pair's_order": {"agree": 3, "disagree": 0}, "mean_difference": -0.08, "mean_absolute_difference_as_percent_of_the_mean_size": 24.5, "mean_absolute_difference_in_changes_between_members_as_percent_of_their_mean_size": 10.7}, "CCSD(T) on a cluster against r²SCAN+rVV10": {"on_each_member's_sign": {"agree": 2, "disagree": 0, "too_close_to_tell": 1}, "on_each_pair's_order": {"agree": 3, "disagree": 0}, "mean_difference": 0.303, "mean_absolute_difference_as_percent_of_the_mean_size": 92.9, "mean_absolute_difference_in_changes_between_members_as_percent_of_their_mean_size": 16.0}, "RPBE against r²SCAN+rVV10": {"on_each_member's_sign": {"agree": 2, "disagree": 0, "too_close_to_tell": 1}, "on_each_pair's_order": {"agree": 3, "disagree": 0}, "mean_difference": 0.347, "mean_absolute_difference_as_percent_of_the_mean_size": 106.1, "mean_absolute_difference_in_changes_between_members_as_percent_of_their_mean_size": 22.7}, "ωB97M-V on a cluster against r²SCAN+rVV10": {"on_each_member's_sign": {"agree": 2, "disagree": 0, "too_close_to_tell": 1}, "on_each_pair's_order": {"agree": 3, "disagree": 0}, "mean_difference": 0.253, "mean_absolute_difference_as_percent_of_the_mean_size": 77.6, "mean_absolute_difference_in_changes_between_members_as_percent_of_their_mean_size": 14.7}}}, {"quantity": "the adsorption energy, in eV", "methods_and_checks": ["Plane-wave PAW DFT on slabs in VASP 6.6.1, with no zero-point terms. A learned potential proposed the structures, r²SCAN+rVV10 converged them, and any other method is a single point on those. For five abstractions of H from silanes and germane by H or Br atoms in the gas, whose measured activation energies are 0.03 to 0.22 eV, r²SCAN+rVV10 and HSE06-D3(BJ) gave no barrier, and CCSD(T) on r²SCAN+rVV10's paths was 67% too low, so all missed our mark. These checks, and any counts of repeated searches, are from calculations in our DFT code, another code. The quickest 26 of 28 steps that were searched afresh in both codes had the same sort of outcome, though in one a search found only a part of the path. Their r²SCAN+rVV10 barriers and other energies differed by a mean 0.018 eV (under 2%), and by at most 0.05 eV but for two reaction energies (0.13 and 0.28 eV), whose searches probably found different products. The other 2 weren't compared. RPBE has no dispersion term, so can put a state that dispersion binds, as it does a large adsorbed molecule, far too high. The methods' agreement is therefore also counted without it. A value “on a cluster” is a hybrid's on the slab, corrected to the named method on a cluster that is cut from it, and so isn't independent of that hybrid's."], "members": [{"member": "CF₃", "note": "Its own record lists a doubt.", "r²SCAN+rVV10": -0.2, "CCSD(T) on a cluster": -0.14, "HSE06-D3(BJ)": -0.15, "rev-vdW-DF2": -0.18, "RPBE": 0.07, "ωB97M-V on a cluster": -0.15}, {"member": "CH₃", "note": "Its own record lists a doubt.", "r²SCAN+rVV10": -0.12, "CCSD(T) on a cluster": -0.11, "HSE06-D3(BJ)": -0.12, "rev-vdW-DF2": -0.13, "RPBE": 0.02, "ωB97M-V on a cluster": -0.11}, {"member": "NF₂", "note": "Its own record lists a doubt. One of its states has no gap, and so no true spin state.", "r²SCAN+rVV10": -0.15, "CCSD(T) on a cluster": -0.1, "HSE06-D3(BJ)": -0.1, "rev-vdW-DF2": -0.16, "RPBE": 0.02, "ωB97M-V on a cluster": -0.1}], "agreement": {"margin": 0.03, "all methods but CCSD(T) on a cluster and RPBE and ωB97M-V on a cluster": {"on_each_member's_sign": {"agree": 3, "disagree": 0}, "on_each_pair's_order": {"agree": 0, "disagree": 0, "too_close_to_tell": 3}}, "all methods": {"on_each_member's_sign": {"agree": 0, "disagree": 1, "too_close_to_tell": 2}, "on_each_pair's_order": {"agree": 0, "disagree": 2, "too_close_to_tell": 1}}, "HSE06-D3(BJ) against r²SCAN+rVV10": {"on_each_member's_sign": {"agree": 3, "disagree": 0}, "on_each_pair's_order": {"agree": 1, "disagree": 0, "too_close_to_tell": 2}, "mean_difference": 0.0333, "mean_absolute_difference_as_percent_of_the_mean_size": 21.3, "mean_absolute_difference_in_changes_between_members_as_percent_of_their_mean_size": 62.5}, "rev-vdW-DF2 against r²SCAN+rVV10": {"on_each_member's_sign": {"agree": 3, "disagree": 0}, "on_each_pair's_order": {"agree": 1, "disagree": 0, "too_close_to_tell": 2}, "mean_difference": 0.0, "mean_absolute_difference_as_percent_of_the_mean_size": 8.5, "mean_absolute_difference_in_changes_between_members_as_percent_of_their_mean_size": 37.5}, "CCSD(T) on a cluster against r²SCAN+rVV10": {"on_each_member's_sign": {"agree": 3, "disagree": 0}, "on_each_pair's_order": {"agree": 1, "disagree": 0, "too_close_to_tell": 2}, "mean_difference": 0.04, "mean_absolute_difference_as_percent_of_the_mean_size": 25.5, "mean_absolute_difference_in_changes_between_members_as_percent_of_their_mean_size": 62.5}, "RPBE against r²SCAN+rVV10": {"on_each_member's_sign": {"agree": 0, "disagree": 1, "too_close_to_tell": 2}, "on_each_pair's_order": {"agree": 0, "disagree": 2, "too_close_to_tell": 1}, "mean_difference": 0.193, "mean_absolute_difference_as_percent_of_the_mean_size": 123.4, "mean_absolute_difference_in_changes_between_members_as_percent_of_their_mean_size": 162.5}, "ωB97M-V on a cluster against r²SCAN+rVV10": {"on_each_member's_sign": {"agree": 3, "disagree": 0}, "on_each_pair's_order": {"agree": 2, "disagree": 0, "too_close_to_tell": 1}, "mean_difference": 0.0367, "mean_absolute_difference_as_percent_of_the_mean_size": 23.4, "mean_absolute_difference_in_changes_between_members_as_percent_of_their_mean_size": 50.0}}}, {"quantity": "the reaction energy, in eV", "methods_and_checks": ["Plane-wave PAW DFT on slabs in VASP 6.6.1, with no zero-point terms. A learned potential proposed the structures, r²SCAN+rVV10 converged them, and any other method is a single point on those. For five abstractions of H from silanes and germane by H or Br atoms in the gas, whose measured activation energies are 0.03 to 0.22 eV, r²SCAN+rVV10 and HSE06-D3(BJ) gave no barrier, and CCSD(T) on r²SCAN+rVV10's paths was 67% too low, so all missed our mark. These checks, and any counts of repeated searches, are from calculations in our DFT code, another code. The quickest 26 of 28 steps that were searched afresh in both codes had the same sort of outcome, though in one a search found only a part of the path. Their r²SCAN+rVV10 barriers and other energies differed by a mean 0.018 eV (under 2%), and by at most 0.05 eV but for two reaction energies (0.13 and 0.28 eV), whose searches probably found different products. The other 2 weren't compared. RPBE has no dispersion term, so can put a state that dispersion binds, as it does a large adsorbed molecule, far too high. The methods' agreement is therefore also counted without it. A value “on a cluster” is a hybrid's on the slab, corrected to the named method on a cluster that is cut from it, and so isn't independent of that hybrid's."], "members": [{"member": "CF₃", "note": "Its own record lists a doubt.", "r²SCAN+rVV10": -0.25, "CCSD(T) on a cluster": -0.25, "HSE06-D3(BJ)": -0.24, "rev-vdW-DF2": -0.23, "RPBE": -0.32, "ωB97M-V on a cluster": -0.26}, {"member": "CH₃", "note": "Its own record lists a doubt.", "r²SCAN+rVV10": -0.28, "CCSD(T) on a cluster": -0.16, "HSE06-D3(BJ)": -0.29, "rev-vdW-DF2": -0.33, "RPBE": -0.44, "ωB97M-V on a cluster": -0.23}, {"member": "NF₂", "note": "Its own record lists a doubt. One of its states has no gap, and so no true spin state.", "r²SCAN+rVV10": 1.14, "CCSD(T) on a cluster": 1.17, "HSE06-D3(BJ)": 1.14, "rev-vdW-DF2": 1.12, "RPBE": 1.04, "ωB97M-V on a cluster": 1.15}], "agreement": {"margin": 0.03, "all methods but CCSD(T) on a cluster and RPBE and ωB97M-V on a cluster": {"on_each_member's_sign": {"agree": 3, "disagree": 0}, "on_each_pair's_order": {"agree": 2, "disagree": 0, "too_close_to_tell": 1}}, "all methods": {"on_each_member's_sign": {"agree": 3, "disagree": 0}, "on_each_pair's_order": {"agree": 2, "disagree": 1}}, "HSE06-D3(BJ) against r²SCAN+rVV10": {"on_each_member's_sign": {"agree": 3, "disagree": 0}, "on_each_pair's_order": {"agree": 2, "disagree": 0, "too_close_to_tell": 1}, "mean_difference": 0.0, "mean_absolute_difference_as_percent_of_the_mean_size": 1.2, "mean_absolute_difference_in_changes_between_members_as_percent_of_their_mean_size": 1.4}, "rev-vdW-DF2 against r²SCAN+rVV10": {"on_each_member's_sign": {"agree": 3, "disagree": 0}, "on_each_pair's_order": {"agree": 2, "disagree": 0, "too_close_to_tell": 1}, "mean_difference": -0.0167, "mean_absolute_difference_as_percent_of_the_mean_size": 5.4, "mean_absolute_difference_in_changes_between_members_as_percent_of_their_mean_size": 4.9}, "CCSD(T) on a cluster against r²SCAN+rVV10": {"on_each_member's_sign": {"agree": 3, "disagree": 0}, "on_each_pair's_order": {"agree": 2, "disagree": 0, "too_close_to_tell": 1}, "mean_difference": 0.05, "mean_absolute_difference_as_percent_of_the_mean_size": 9.0, "mean_absolute_difference_in_changes_between_members_as_percent_of_their_mean_size": 8.5}, "RPBE against r²SCAN+rVV10": {"on_each_member's_sign": {"agree": 3, "disagree": 0}, "on_each_pair's_order": {"agree": 2, "disagree": 0, "too_close_to_tell": 1}, "mean_difference": -0.11, "mean_absolute_difference_as_percent_of_the_mean_size": 19.8, "mean_absolute_difference_in_changes_between_members_as_percent_of_their_mean_size": 6.3}, "ωB97M-V on a cluster against r²SCAN+rVV10": {"on_each_member's_sign": {"agree": 3, "disagree": 0}, "on_each_pair's_order": {"agree": 2, "disagree": 0, "too_close_to_tell": 1}, "mean_difference": 0.0167, "mean_absolute_difference_as_percent_of_the_mean_size": 4.2, "mean_absolute_difference_in_changes_between_members_as_percent_of_their_mean_size": 4.2}}}]}